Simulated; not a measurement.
{"formula": "TlAlThS4", "space_group": "P2_1/m", "property": "spin–orbit splittings at the band edges", "method": {"name": "r²SCAN with spin–orbit coupling", "program": "dft", "known_error": "In our tests on 11 semiconductors with no atom heavier than tellurium, r²SCAN's split-off energies were typically 5% under the measured ones (in Carrier and Wei, arXiv:cond-mat/0403409), while its gaps are usually too narrow, and its spin splittings have had only one test against measurement (Sakano et al., arXiv:1205.3005)."}, "notes": ["The bands, and so the gap, were made self-consistent with spin–orbit coupling, with no atom moved.", "The crystal has an inversion, which with time reversal keeps every level twofold, so no band's spins are split.", "Coordinates of k are in the reciprocal axes of the conventional cell.", "The remaining notes are on the crystal's structure and ground state.", "The gap in r²SCAN+rVV10 is typically 20 to 30% too narrow, by our tests."], "values": {"r²SCAN_gap_without_the_coupling_eV": 2.63, "r²SCAN_gap_with_the_coupling_eV": 2.6, "valence_top_at": "Γ", "conduction_bottom_at": "zone-boundary point k = (0.5, 0, 0)", "valence_spin_splitting_meV": 0, "valence_spin_splitting_coefficient_α_eV_Å": 0, "conduction_spin_splitting_meV": 0, "conduction_spin_splitting_coefficient_α_eV_Å": 0}, "structure": {"cell": {"a": 6.574, "b": 6.549, "c": 8.689, "beta": 108.57}, "sites": [["Tl", "2e", 0.2297, 0.25, 0.4361], ["Al", "2e", 0.7178, 0.25, 0.8149], ["Th", "2e", 0.2659, 0.25, 0.9435], ["S", "2e", 0.921, 0.25, 0.6557], ["S", "2e", 0.9284, 0.25, 0.0765], ["S", "4f", 0.4874, 0.5086, 0.7862]], "relaxed_in": "r²SCAN+rVV10", "starting_structure": "a calculated one from the Alexandria database"}, "ground_state": {"method": "r²SCAN+rVV10", "program": "dft", "energy_above_hull_meV_per_atom": 68, "magnetic_order": "none"}, "notes_on_the_results": {"notes": ["Without the coupling, neither edge is a threefold level that lies clear of the other bands, so no split-off energy is given."]}, "run_times": {"this_property": ["r²SCAN single point (14 atoms, 24 k-points): 4 s on 4 vCPUs (AMD EPYC).", "r²SCAN single point (14 atoms, 120 k-points): 5 s on 16 vCPUs (AMD EPYC).", "r²SCAN single point with band energies (14 atoms, 24 k-points, bands at 76 k-points): 11 s on 16 vCPUs (Intel Xeon).", "r²SCAN single point with band energies (14 atoms, 24 k-points, bands at 20 k-points): 6 s on 4 vCPUs (AMD EPYC).", "r²SCAN+SOC single point with band energies (14 atoms, 24 k-points, with a search for the band edges over many further k-points): 20 s on 16 vCPUs (Intel Xeon).", "Together these used 10 vCPU-minutes."]}}